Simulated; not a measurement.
{"formula": "Y8CP3Te4", "space_group": "R-3m", "property": "Bader charges", "method": {"name": "r²SCAN+rVV10, with Bader's analysis of the density", "program": "our DFT code", "known_error": "In our tests on over 100 crystals, our DFT code's and VASP's mean charges of an element differed by 0.01 e in the median, and by about 0.3 e at most, in perchlorates, where our DFT code's match a calculation with all the electrons."}, "notes": ["Sites are numbered by element in the order of the structure's list, and are given only where an element's atoms differ by 0.05 e or more.", "A Bader charge is not an oxidation state: in a salt it's usually smaller, and in an alloy it also counts how the atoms share the space.", "Our own script averages the atoms' charges, and gives any maximum of the density on a bond between two like atoms of a non-metal or metalloid to those atoms.", "Electrons between the atoms, as in an electride, count as an atom's unless the density has a maximum there.", "The values leave out spin–orbit coupling."], "values": {"mean_charges_e": {"Y": 1.76, "C": -2.38, "P": -2.05, "Te": -1.39}, "charges_of_unlike_sites_e": {"Te1": -1.34, "Te2": -1.41}, "mean_basin_volumes_Å3": {"Y": 15.8, "C": 23.8, "P": 31.0, "Te": 38.6}}, "structure": {"cell": {"a": 8.106, "c": 20.963}, "sites": [["Y", "6c", 0, 0, 0.2628], ["Y", "18h", 0.1561, 0.8439, 0.0674], ["C", "3a", 0, 0, 0], ["P", "9e", 0.5, 0, 0], ["Te", "3b", 0, 0, 0.5], ["Te", "9d", 0.5, 0, 0.5]], "relaxed_in": "r²SCAN+rVV10", "starting_structure": "a calculated one from the Alexandria database"}, "ground_state": {"method": "r²SCAN+rVV10", "program": "our DFT code", "energy_above_hull_meV_per_atom": 19, "magnetic_order": "none"}, "run_times": {"this_property": ["Our DFT code, r²SCAN+rVV10 single point with Bader charges (16 atoms, 8×8×8 k-mesh): 27 s on 16 vCPUs (AMD EPYC)."]}}